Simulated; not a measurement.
{"formula": "Sr3CaSe4", "space_group": "P4/mmm", "property": "large polarons", "method": {"name": "r²SCAN+rVV10, by Fröhlich's model and Feynman's solution of it, from the band masses, the Born charges and the vibrations at Γ, with the response to a field in r²SCAN", "program": "dft", "known_error": "In our tests on six simple semiconductors and halides, the electrons' coupling lay within 20% of the value that follows from measurements in five (listed by Devreese, arXiv:cond-mat/0004497) and was half of it in CuCl (whose measured phonon we took from memory), and holes, edges of d or f bands and compounds of Pb, Bi or Po weren't tested."}, "notes": ["Spin–orbit coupling is left out. Where an edge is made of the levels of Se, other than s levels, it can change that carrier's mass severalfold, and the other values change with the mass.", "Masses are in electron masses, at the polar phonons' energy from each band edge, and α is the Fröhlich coupling. The model leaves out short-range forces, which can trap a carrier whatever its α.", "The remaining notes are on the crystal's structure and ground state.", "The gap in r²SCAN+rVV10 is typically 20 to 30% too narrow, by our tests."], "structure": {"cell": {"a": 4.364, "c": 12.317}, "sites": [["Sr", "1a", 0, 0, 0], ["Sr", "2h", 0.5, 0.5, 0.2532], ["Ca", "1b", 0, 0, 0.5], ["Se", "1c", 0.5, 0.5, 0], ["Se", "1d", 0.5, 0.5, 0.5], ["Se", "2g", 0, 0, 0.2561]], "relaxed_in": "r²SCAN+rVV10", "starting_structure": "a calculated one from the Open Quantum Materials Database"}, "values": {"electron_frohlich_coupling": null, "electron_polaron_binding_meV": null, "electron_polaron_mass_m_e": null, "hole_frohlich_coupling": 2.16, "hole_polaron_binding_meV": 59, "hole_polaron_mass_m_e": 1.1, "mean_longitudinal_polar_phonon_meV": 27}, "ground_state": {"method": "r²SCAN+rVV10", "program": "dft", "energy_above_hull_meV_per_atom": 16, "magnetic_order": "none"}, "notes_on_the_results": {"notes": ["ε∞ is 4.81 and ε₀ is 10.9, and 1/ε∞ − 1/ε₀, as a mean over directions, is 0.116. The longitudinal polar modes that screen most lie between 23 and 29 meV.", "Electrons, at Γ: the conductivity mass is 0.39, and α uses ⟨√m⟩² = 0.43. Summed over the polar modes, α is 1.72, and with a mean phonon of 27 meV the length √(ħ/2mω) is 18.2 Å. The polaron is bound by 47.0 meV, and its mass is 0.56. With the band's anisotropy, the coupling is taken to add to the polaron's mass as α = 1.96 would in a round band. By direction and band, the masses run from about 0.29 to 1.3 or more, so one mass stands for them only roughly. None of these numbers for the electrons counts as a value, since in r²SCAN+rVV10 another valley at M, or a flat stretch of the band, lies within 0.05 eV of their edge, and the model leaves that out.", "Holes, at Γ: the conductivity mass is 0.74, and α uses ⟨√m⟩² = 0.68, over 3 bands. Summed over the polar modes, α is 2.16, and with a mean phonon of 27 meV the length √(ħ/2mω) is 14.5 Å. The polaron is bound by 59.3 meV, and its mass is 1.1. The bands' mixing, which is left out, would make the polaron heavier. By direction and band, the masses run from about 0.20 to 1.2 or more, so one mass stands for them only roughly."]}, "run_times": {"this_property": ["r²SCAN+rVV10 finite-difference Γ-point phonons with their ground state (8 atoms, 72 k-points): 43 s on 16 vCPUs (Intel Xeon).", "r²SCAN DFPT permittivity and Born charges with their ground state (8 atoms, 72 k-points, further k-points of its own for the field's response): 26 s on 16 vCPUs (Intel Xeon).", "r²SCAN+rVV10 single point with band energies, 3 runs (8 atoms, 36 k-points): from 6 s (bands at 3 k-points) to 18 s (bands at 49 k-points) on 4 vCPUs (Intel Xeon), summing to 31 s.", "Together these used 20 vCPU-minutes."]}}